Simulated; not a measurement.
{"formula": "Sc2Cu4As5", "space_group": "I4/mmm", "property": "Bader charges", "method": {"name": "r²SCAN, with Bader's analysis of the density", "program": "our DFT code", "known_error": "In our tests on over 100 crystals, our DFT code's and VASP's mean charges of an element differed by 0.01 e in the median, and by about 0.3 e at most, in perchlorates, where our DFT code's match a calculation with all the electrons."}, "notes": ["Sites are numbered by element in the order of the structure's list, and are given only where an element's atoms differ by 0.05 e or more.", "A Bader charge is not an oxidation state: in a salt it's usually smaller, and in an alloy it also counts how the atoms share the space.", "Our own script averages the atoms' charges, and gives any maximum of the density on a bond between two like atoms of a non-metal or metalloid to those atoms.", "Electrons between the atoms, as in an electride, count as an atom's unless the density has a maximum there."], "values": {"mean_charges_e": {"Sc": 1.63, "Cu": 0.19, "As": -0.8}, "charges_of_unlike_sites_e": {"As1": -0.51, "As2": -0.62, "As3": -1.13}, "mean_basin_volumes_Å3": {"Sc": 11.1, "Cu": 12.8, "As": 21.5}}, "structure": {"cell": {"a": 3.77, "c": 25.445}, "sites": [["Sc", "4e", 0, 0, 0.1643], ["Cu", "8g", 0, 0.5, 0.0628], ["As", "2a", 0, 0, 0], ["As", "4d", 0, 0.5, 0.25], ["As", "4e", 0, 0, 0.3746]], "relaxed_in": "r²SCAN", "starting_structure": "a calculated one, made by putting other elements into a structure from the Materials Project or the Crystallography Open Database and relaxing it with the learned potential PET-OMat"}, "ground_state": {"method": "r²SCAN", "program": "our DFT code", "energy_above_hull_meV_per_atom": 31, "magnetic_order": "none"}, "run_times": {"this_property": ["Our DFT code, r²SCAN single point with Bader charges (11 atoms, 484 k-points): 35 s on 4 vCPUs (AMD EPYC)."]}}